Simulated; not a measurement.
{"series": "Guests put into the same voids of amorphous Ta₄₀W₃₅Si₂₅, in which only the guest changes", "guest": "Al", "host": "amorphous Ta₄₀W₃₅Si₂₅", "what": "One extra Al atom, put in turn into each cell's roomiest void and the roomiest that lies 4.5 Å or more from that, and the lowest way that was found out of the place in which it comes to rest. That can be the site of a host atom, which it has pushed away. These are single hops, often uphill or with neighbours moving too, and not a path across the film.", "method": "Plane-wave PAW DFT in our DFT code, in neutral cells at the host's own lattice, with a Gaussian smearing of 0.1 eV and no vibrational terms. r²SCAN relaxed the atoms to about 0.025 eV/Å, and ran climbing-image elastic bands to 0.06, at the one k-point (¼, ¼, ¼) and without the program's default test that a top has only one unstable direction. Its energies are single points with a search for lower electronic states, on a shifted 2×2×2 mesh, with a smooth cutoff centred on 510 eV, and are extrapolated to no smearing. PBEsol and RPBE have the same structures, scaled to the host's volume in that functional, with no relaxation or search of their own, so a very low barrier can come out negative. They start from r²SCAN's state, or for a foreign guest from V to Ni afresh, with a moment on it.", "search": "The learned potential PET-MAD-S 1.6 let the guest fall, up to six times, to any lower state that it found within 2 Å or behind a barrier under 0.3 eV. It then pulled it in up to 16 directions until it rested in a well 2 Å or more away, and relaxed up to six of those paths. r²SCAN ran up to four of the lowest. From r²SCAN's start, another learned potential then made bands to up to 32 points around the guest, and r²SCAN ran up to three of the lowest. Where r²SCAN met a lower start, both searches proposed again from there, for up to six rounds in all. r²SCAN's lowest band from the last start that moves the guest 1.8 Å or more is given, with any that ends in a well preferred.", "definitions": "The solution energy is the cell's with the guest, less the host's and that of an atom of the guest's element. Where the host relaxed to a lower state once the guest was taken out, that state is the reference (host_settled_by_eV). The barrier is the path's top over its start, and the top over the element is the sum of those two. Any settling of the glass along the path counts in its top and end. Where the guest's resting place includes the chief moves of a still lower state, which the same cell reached once a guest was taken out in another run, that one is the reference (host_settled_in_another_run_by_eV). An element's reference is its crystal, relaxed in each functional: face-centred cubic Al. A rate is (kT/h) exp(−barrier/kT), with that prefactor assumed, for a guest that is already at the start. It ignores the hop back, and so is no rate of diffusion. Neighbours lie within 0.45 Å of the sum of the two covalent radii. Charges and volumes are Bader's, and are null where the program warned of unstable basins at or beside the guest, and for Be, whose charges proved erratic. Moments are Hirshfeld's, and in a host that is otherwise no magnet a small one on the cell alone may be an artefact. atoms_near lists those within 3.6 Å of the guest, by their x, y and z from it in Å. band is at the one k-point, and gives each image's distance of the guest from its start in Å, and its energy in eV. Of the other bands, an unfinished one was usually stopped as too high, so its top is no saddle, and one to no well ends under 0.05 eV below its top. band's_warnings are the program's own codes. estimated_change_at_a_relaxed_volume_eV comes from the pressures and the bulk modulus, and isn't included in any value.", "lab_check": "This missed its check. It rests on three loose measurements of Cu's activation energy, with a mark of 25% on average. The last probably includes the energy of solution, and our mean top over the element is 58% under it. We found no value that we could use for amorphous Ta–N, Ta–Si–N, Ti–Si–N, W–N or a carbide. In 32 scored cases in metallic glasses the same barrier was on average 53% off, and too low in all. So these single hops' barriers and rates shouldn't be taken for those of long-range diffusion. No solution energy was checked.", "known_errors": "Sites differ, so in nitrides and carbides a case's mean solution energy has a standard error of about 0.24 eV (34% of its typical size), and its mean barrier one of 0.23 eV (18%). In other hosts those are 0.16 eV (26%) and 0.18 eV (16%). A missed path leaves a barrier too high, and a missed site leaves a solution energy too high and usually its barrier too low. A settling of the glass that no run exposed counts as binding, and leaves a solution energy too low. The later rounds of the search lowered the first round's top by over 0.1 eV in 161 of 791 voids. In 5% of hops the motion across the top is chiefly the host's, so the barrier of the guest's own step may differ. In 15 cases, a search twice as hard from another seed moved 90 solution energies by a mean of 0.24 eV (31% of their mean size): 22 down and 14 up by over 0.1 eV, and at worst by 2.0. It moved 88 barriers by a mean of 0.29 eV (22% of their mean size): 22 down and 24 up by over 0.1 eV, and at worst by 2.5. It moved those 15 cases' mean barriers by a mean of 0.16 eV (12% of their mean size). Going from the one k-point to the mesh moved 1309 barriers of voids and vacancies by a mean of 0.05 eV (5% of their mean size), and a 3×3×3 mesh then moved 16 voids' barriers by a mean of 0.02 eV (1% of their mean size). VASP's r²SCAN, on the same structures, differed from 23 barriers by a mean of 0.005 eV (0.5% of their mean size). The test of a top's order left 13 voids' barriers unchanged, 12 of them in metallic glasses. Three more, in trial cells of nitrides, gave no comparison, as the repeat found a lower start. No larger cell was tried.", "the_host": {"cells": "3 periodic cells with no surface, chosen from four or five for a low energy and no strong Bragg peak, though so small a cell can be partly ordered or demixed. Learned potentials quenched them from the melt (NEP89, under 1 GPa, at about 4 and 60 K/ps). The learned PET-MAD-S 1.6 annealed each briefly and kept whichever of 570 or more local disturbances, swaps of unlike atoms among them, lowered it, and r²SCAN relaxed it to about zero stress. Such a glass can still settle further, and a deposited film can be more porous, less pure or crystalline.", "atoms_in_a_cell": {"Si": 25, "Ta": 40, "W": 35}, "in_r²SCAN_without_spin": {"density_g_cm3": 14.7, "one_cell's_rough_bulk_modulus_GPa": 240, "states_at_the_Fermi_level_per_eV_and_atom": 0.52, "mean_Bader_charges_e": {"Si": -0.92, "Ta": 0.78, "W": -0.23}}}, "over_the_voids": {"solution_energy_eV": {"count": 6, "mean": {"r²SCAN": 0.6, "PBEsol": 0.6, "RPBE": 0.67}, "r²SCAN's_range": [-0.21, 1.19], "r²SCAN's_standard_error": 0.2, "methods'_agreement_beyond_0.05_eV": {"on_each_member's_sign": {"agree": 5, "disagree": 0, "too_close_to_tell": 1}, "on_each_pair's_order": {"agree": 12, "disagree": 0, "too_close_to_tell": 3}}}, "barrier_eV": {"count": 6, "mean": {"r²SCAN": 1.25, "PBEsol": 1.21, "RPBE": 1.15}, "r²SCAN's_range": [0.75, 2.09], "r²SCAN's_standard_error": 0.2, "methods'_agreement_beyond_0.05_eV": {"on_each_member's_sign": {"agree": 6, "disagree": 0}, "on_each_pair's_order": {"agree": 14, "disagree": 0, "too_close_to_tell": 1}}}, "top_over_the_element_eV": {"count": 6, "mean": {"r²SCAN": 1.85, "PBEsol": 1.82, "RPBE": 1.82}, "r²SCAN's_range": [1.27, 2.33], "r²SCAN's_standard_error": 0.15, "methods'_agreement_beyond_0.05_eV": {"on_each_member's_sign": {"agree": 6, "disagree": 0}, "on_each_pair's_order": {"agree": 13, "disagree": 0, "too_close_to_tell": 2}}}}, "voids": [{"cell": 1, "took_the_site_of_a_host_atom": "Si", "doubts": ["Some of these results are doubtful; see the notes after them."], "solution_energy_eV": {"r²SCAN": -0.21, "PBEsol": -0.12, "RPBE": 0.01}, "barrier_eV": {"r²SCAN": 2.09, "PBEsol": 2.13, "RPBE": 1.94}, "top_over_the_element_eV": {"r²SCAN": 1.88, "PBEsol": 2.01, "RPBE": 1.95}, "end_over_start_eV": {"r²SCAN": 2.1, "PBEsol": 2.11, "RPBE": 1.96}, "log10_of_the_hop's_rate_per_s": {"100 °C": {"r²SCAN": -15.3, "PBEsol": -15.9, "RPBE": -13.3, "spread": 2.6}, "400 °C": {"r²SCAN": -2.5, "PBEsol": -2.8, "RPBE": -1.4, "spread": 1.4}}, "in_r²SCAN": {"start's_distance_from_the_void_Å": 1.7, "at_the_start": {"neighbours": {"Si": {"count": 1, "shortest_Å": 2.4, "mean_Å": 2.4}, "Ta": {"count": 5, "shortest_Å": 2.57, "mean_Å": 2.83}, "W": {"count": 2, "shortest_Å": 2.6, "mean_Å": 2.74}}, "charge_e": 1.2, "volume_Å³": 9.6, "moment_μB": 0.0, "atoms_near": "Si -2.15 -1.01 0.32; Ta 1.47 -0.02 -2.11; W -2.19 1.40 0.14; Ta 2.40 0.74 0.91; Ta -0.71 -0.21 2.71; W -0.69 1.90 -2.04; Si 0.98 2.73 -0.08; Si 1.75 -2.27 -0.82; Ta -1.95 -0.56 -2.19; Ta -0.74 -2.96 -0.56; W 0.70 2.25 2.39"}, "host_atoms_displaced_over_1_Å_at_the_start": {"Si": 1}, "rise_in_the_cell's_pressure_on_insertion_GPa": 1.77, "estimated_change_at_a_relaxed_volume_eV": {"solution_energy": -0.07, "barrier": -0.06}, "at_the_top": {"neighbours": {"Si": {"count": 2, "shortest_Å": 2.34, "mean_Å": 2.37}, "Ta": {"count": 4, "shortest_Å": 2.59, "mean_Å": 2.8}, "W": {"count": 2, "shortest_Å": 2.57, "mean_Å": 2.59}}, "charge_e": 1.55, "volume_Å³": 7.7, "moment_μB": 0.0, "atoms_near": "Si -0.67 -0.59 -2.16; Si 1.45 1.01 1.62; W -0.82 -0.42 2.40; Ta -0.94 -2.42 0.03; W 1.61 1.12 -1.72; Ta 0.17 2.73 -0.13; Ta 1.51 -2.00 -1.52; Ta 1.92 -1.76 1.39; W 3.43 -0.02 -0.01; Si -2.95 -1.25 1.34; Ta -1.19 1.89 -2.76"}, "moving_most_across_the_top": "the guest", "at_the_end": {"neighbours": {"Si": {"count": 2, "shortest_Å": 2.41, "mean_Å": 2.42}, "Ta": {"count": 4, "shortest_Å": 2.63, "mean_Å": 2.69}, "W": {"count": 3, "shortest_Å": 2.56, "mean_Å": 2.68}}, "charge_e": 1.41, "volume_Å³": 7.5, "moment_μB": 0.0}, "jump_Å": 3.67, "neighbours_left_behind": 7, "other_atoms_that_moved_over_1_Å": ["Si 2.1"], "band": [[0.0, 0.0], [0.5, 0.22], [1.2, 0.44], [1.7, 0.22], [1.7, 0.39], [1.8, 0.68], [2.1, 1.11], [2.5, 1.77], [3.1, 2.07], [3.5, 2.02], [3.7, 2.0]], "other_bands'_tops_eV": ["2.76", "2.76", "3.07 (unfinished)", "3.31 (unfinished)", "3.33 (unfinished)"], "moved_with_spin": false, "rise_in_the_cell's_pressure_from_start_to_top_GPa": 0.63}, "notes_on_the_results": {"doubts": ["The end lies under 0.05 eV below the top, on the band or in the single points, so the guest may fall straight back."]}}, {"cell": 1, "doubts": ["Some of these results are doubtful; see the notes after them."], "solution_energy_eV": {"r²SCAN": 0.69, "PBEsol": 0.73, "RPBE": 0.75}, "barrier_eV": {"r²SCAN": 1.15, "PBEsol": 1.11, "RPBE": 1.13}, "top_over_the_element_eV": {"r²SCAN": 1.84, "PBEsol": 1.84, "RPBE": 1.89}, "end_over_start_eV": {"r²SCAN": 0.53, "PBEsol": 0.54, "RPBE": 0.47}, "log10_of_the_hop's_rate_per_s": {"100 °C": {"r²SCAN": -2.6, "PBEsol": -2.0, "RPBE": -2.4, "spread": 0.6}, "400 °C": {"r²SCAN": 4.6, "PBEsol": 4.9, "RPBE": 4.7, "spread": 0.3}}, "in_r²SCAN": {"start's_distance_from_the_void_Å": 0.6, "at_the_start": {"neighbours": {"Si": {"count": 3, "shortest_Å": 2.28, "mean_Å": 2.39}, "Ta": {"count": 4, "shortest_Å": 2.52, "mean_Å": 2.8}, "W": {"count": 4, "shortest_Å": 2.71, "mean_Å": 2.83}}, "charge_e": 1.76, "volume_Å³": 5.9, "moment_μB": 0.0, "atoms_near": "Si 0.13 -1.41 1.78; Si -0.92 -1.41 -1.67; Ta 1.51 1.57 -1.27; Si -0.41 2.46 0.40; W -2.06 0.89 1.53; Ta -1.71 1.27 -1.75; W -2.34 -1.53 0.54; W 0.44 1.14 2.58; W 1.98 -1.14 -1.78; Ta 2.62 -0.72 1.14; Ta 0.63 -2.89 -0.27; Si 2.49 1.90 1.15; W 0.08 0.00 -3.46"}, "host_atoms_displaced_over_1_Å_at_the_start": {}, "rise_in_the_cell's_pressure_on_insertion_GPa": 1.64, "estimated_change_at_a_relaxed_volume_eV": {"solution_energy": -0.06, "barrier": -0.01}, "at_the_top": {"neighbours": {"Si": {"count": 3, "shortest_Å": 2.29, "mean_Å": 2.46}, "Ta": {"count": 4, "shortest_Å": 2.52, "mean_Å": 2.79}, "W": {"count": 4, "shortest_Å": 2.72, "mean_Å": 2.79}}, "charge_e": 1.63, "volume_Å³": 6.4, "moment_μB": 0.0, "atoms_near": "Si 0.11 -1.46 1.75; Si -0.84 -1.43 -1.72; Ta 1.53 1.61 -1.20; Si -0.58 2.60 0.40; Ta -1.65 1.22 -1.77; W -2.06 0.86 1.54; W -2.22 -1.54 0.48; W 0.45 1.13 2.51; Ta 2.53 -0.73 1.07; W 1.97 -1.17 -1.78; Ta 0.60 -2.99 -0.32; Si 2.60 1.89 1.13; W 0.06 0.07 -3.56"}, "moving_most_across_the_top": "Si, 5.4 Å from the guest", "at_the_end": {"neighbours": {"Si": {"count": 2, "shortest_Å": 2.41, "mean_Å": 2.58}, "Ta": {"count": 5, "shortest_Å": 2.58, "mean_Å": 2.76}, "W": {"count": 2, "shortest_Å": 2.59, "mean_Å": 2.69}}, "charge_e": 1.33, "volume_Å³": 8.1, "moment_μB": 0.0}, "jump_Å": 3.1, "neighbours_left_behind": 9, "other_atoms_that_moved_over_1_Å": ["Ta 1.8"], "band": [[0.0, 0.0], [0.0, 0.11], [0.0], [0.0, 0.42], [0.2, 0.61], [0.9, 0.48], [1.9, -0.53], [2.6, -0.82], [3.0, -0.64], [3.0, 0.51], [3.1, 0.42]], "band's_warnings": ["neb_end_point"], "other_bands'_tops_eV": ["1.87", "1.53 (unfinished)", "1.87 (unfinished)", "2.32 (unfinished)", "2.72 (unfinished)"], "moved_with_spin": false, "rise_in_the_cell's_pressure_from_start_to_top_GPa": 0.09}, "notes_on_the_results": {"doubts": ["The motion across the top is chiefly that of other atoms, so the barrier of the hopping atom's own step may differ.", "Between its ends the band dips 0.8 eV below both, so the barrier isn't that of leaving the lowest state on the way."]}}, {"cell": 2, "solution_energy_eV": {"r²SCAN": 0.67, "PBEsol": 0.73, "RPBE": 0.7}, "barrier_eV": {"r²SCAN": 1.49, "PBEsol": 1.33, "RPBE": 1.25}, "top_over_the_element_eV": {"r²SCAN": 2.16, "PBEsol": 2.06, "RPBE": 1.95}, "end_over_start_eV": {"r²SCAN": 0.65, "PBEsol": 0.61, "RPBE": 0.53}, "log10_of_the_hop's_rate_per_s": {"100 °C": {"r²SCAN": -7.2, "PBEsol": -5.0, "RPBE": -3.9, "spread": 3.3}, "400 °C": {"r²SCAN": 2.0, "PBEsol": 3.2, "RPBE": 3.8, "spread": 1.8}}, "in_r²SCAN": {"start's_distance_from_the_void_Å": 0.6, "at_the_start": {"neighbours": {"Si": {"count": 2, "shortest_Å": 2.35, "mean_Å": 2.4}, "Ta": {"count": 5, "shortest_Å": 2.56, "mean_Å": 2.76}, "W": {"count": 3, "shortest_Å": 2.45, "mean_Å": 2.75}}, "charge_e": 1.4, "volume_Å³": 7.3, "moment_μB": 0.0, "atoms_near": "Si -0.53 1.30 -1.89; W -1.12 1.01 1.93; Si -1.61 -1.50 1.08; Ta 2.11 0.17 -1.43; Ta 0.97 -1.08 2.22; W 1.64 1.69 1.24; Ta -1.44 -1.23 -1.95; Ta 0.56 -2.76 -0.39; Ta -2.74 1.24 -0.45; W -0.58 3.07 0.22; Si 0.92 -1.83 -2.84; W 1.44 2.84 -1.50"}, "host_atoms_displaced_over_1_Å_at_the_start": {}, "rise_in_the_cell's_pressure_on_insertion_GPa": 1.88, "estimated_change_at_a_relaxed_volume_eV": {"solution_energy": -0.07, "barrier": -0.06}, "at_the_top": {"neighbours": {"Si": {"count": 2, "shortest_Å": 2.47, "mean_Å": 2.52}, "Ta": {"count": 5, "shortest_Å": 2.54, "mean_Å": 2.76}, "W": {"count": 2, "shortest_Å": 2.51, "mean_Å": 2.83}}, "charge_e": 1.27, "volume_Å³": 8.7, "moment_μB": 0.0, "atoms_near": "Si 0.05 1.69 -1.80; W -0.26 1.48 2.01; Ta -0.90 -0.76 -2.25; Si -1.23 -0.84 2.09; Ta 1.52 -0.62 2.12; Ta 1.11 -2.39 -0.61; Ta -2.23 1.77 -0.53; Ta 2.48 0.59 -1.50; W 2.13 2.15 0.85; Ta -3.21 -1.05 -0.59"}, "moving_most_across_the_top": "Si, 2.6 Å from the guest", "at_the_end": {"neighbours": {"Si": {"count": 1, "shortest_Å": 2.39, "mean_Å": 2.39}, "Ta": {"count": 7, "shortest_Å": 2.61, "mean_Å": 2.89}, "W": {"count": 3, "shortest_Å": 2.68, "mean_Å": 2.79}}, "charge_e": null, "moment_μB": 0.0}, "jump_Å": 2.06, "neighbours_left_behind": 4, "other_atoms_that_moved_over_1_Å": ["Si 1.9", "Ta 1.4"], "band": [[0.0, 0.0], [0.0, 0.1], [0.1, 0.41], [0.1, 0.69], [0.2, 1.06], [0.4, 1.37], [0.7, 1.55], [1.0, 1.46], [1.6, 1.06], [1.9, 0.83], [2.1, 0.72]], "other_bands'_tops_eV": ["3.35", "2.77 (unfinished)", "3.78 (unfinished)"], "moved_with_spin": false, "rise_in_the_cell's_pressure_from_start_to_top_GPa": 0.68}}, {"cell": 2, "took_the_site_of_a_host_atom": "Si", "solution_energy_eV": {"r²SCAN": 1.19, "PBEsol": 1.19, "RPBE": 1.16}, "barrier_eV": {"r²SCAN": 1.14, "PBEsol": 1.04, "RPBE": 1.03}, "top_over_the_element_eV": {"r²SCAN": 2.33, "PBEsol": 2.22, "RPBE": 2.2}, "end_over_start_eV": {"PBEsol": 0.92, "RPBE": 0.9}, "log10_of_the_hop's_rate_per_s": {"100 °C": {"r²SCAN": -2.5, "PBEsol": -1.1, "RPBE": -1.1, "spread": 1.4}, "400 °C": {"r²SCAN": 4.6, "PBEsol": 5.4, "RPBE": 5.4, "spread": 0.8}}, "in_r²SCAN": {"start's_distance_from_the_void_Å": 1.5, "at_the_start": {"neighbours": {"Si": {"count": 1, "shortest_Å": 2.37, "mean_Å": 2.37}, "Ta": {"count": 7, "shortest_Å": 2.63, "mean_Å": 2.82}, "W": {"count": 2, "shortest_Å": 2.53, "mean_Å": 2.84}}, "volume_Å³": 9.5, "moment_μB": 0.0, "atoms_near": "Si 0.65 -0.68 -2.17; W 0.47 2.19 1.17; Ta 0.74 -0.24 2.52; Ta -1.42 -1.96 1.12; Ta -1.88 -0.97 -1.77; Ta -2.24 1.67 -0.53; Ta 0.18 1.81 -2.25; Ta 2.64 0.70 -0.96; Ta 2.08 -2.06 0.76; W 0.20 -2.91 -1.19"}, "host_atoms_displaced_over_1_Å_at_the_start": {"Si": 1}, "rise_in_the_cell's_pressure_on_insertion_GPa": 1.98, "estimated_change_at_a_relaxed_volume_eV": {"solution_energy": -0.08, "barrier": -0.04}, "at_the_top": {"neighbours": {"Si": {"count": 2, "shortest_Å": 2.52, "mean_Å": 2.54}, "Ta": {"count": 4, "shortest_Å": 2.47, "mean_Å": 2.59}, "W": {"count": 2, "shortest_Å": 2.52, "mean_Å": 2.84}}, "charge_e": 1.11, "volume_Å³": 8.7, "moment_μB": 0.0}, "moving_most_across_the_top": "the guest", "at_the_end": {"neighbours": {"Si": {"count": 2, "shortest_Å": 2.51, "mean_Å": 2.57}, "Ta": {"count": 4, "shortest_Å": 2.47, "mean_Å": 2.62}, "W": {"count": 2, "shortest_Å": 2.55, "mean_Å": 2.71}}, "charge_e": 1.29, "volume_Å³": 8.0, "moment_μB": 0.0}, "jump_Å": 2.12, "neighbours_left_behind": 5, "other_atoms_that_moved_over_1_Å": ["Si 1.9"], "band": [[0.0, 0.0], [0.6, 0.28], [1.2, 0.21], [1.4, 0.28], [1.5, 0.61], [1.9], [2.1, 0.86]], "other_bands'_tops_eV": ["1.02", "1.90", "1.16 (unfinished)", "1.60 (unfinished)"], "moved_with_spin": false, "rise_in_the_cell's_pressure_from_start_to_top_GPa": 0.39}}, {"cell": 3, "solution_energy_eV": {"r²SCAN": 0.36, "PBEsol": 0.3, "RPBE": 0.47}, "barrier_eV": {"r²SCAN": 0.9, "PBEsol": 0.9, "RPBE": 0.85}, "top_over_the_element_eV": {"r²SCAN": 1.27, "PBEsol": 1.2, "RPBE": 1.33}, "end_over_start_eV": {"r²SCAN": -0.02, "PBEsol": 0.1, "RPBE": -0.02}, "log10_of_the_hop's_rate_per_s": {"100 °C": {"r²SCAN": 0.7, "PBEsol": 0.7, "RPBE": 1.4, "spread": 0.7}, "400 °C": {"r²SCAN": 6.4, "PBEsol": 6.4, "RPBE": 6.8, "spread": 0.4}}, "host_settled_in_another_run_by_eV": {"r²SCAN": 0.33}, "in_r²SCAN": {"start's_distance_from_the_void_Å": 1.0, "at_the_start": {"neighbours": {"Si": {"count": 1, "shortest_Å": 2.39, "mean_Å": 2.39}, "Ta": {"count": 5, "shortest_Å": 2.57, "mean_Å": 2.71}, "W": {"count": 2, "shortest_Å": 2.88, "mean_Å": 2.93}}, "charge_e": null, "moment_μB": 0.0, "atoms_near": "Si 1.00 2.11 0.51; Ta 1.40 0.79 -2.00; Ta -2.52 0.02 0.60; Ta 0.24 -1.85 1.90; Ta 0.16 -2.58 -0.86; W 2.61 -1.18 0.23; W -1.39 0.16 -2.63; Ta -0.51 1.36 2.61; Si 1.81 0.17 2.56; Si -2.39 -1.89 -1.38; Si -2.26 2.04 -1.41"}, "host_atoms_displaced_over_1_Å_at_the_start": {"Si": 1, "Ta": 1}, "rise_in_the_cell's_pressure_on_insertion_GPa": 1.37, "estimated_change_at_a_relaxed_volume_eV": {"solution_energy": -0.06, "barrier": 0.0}, "at_the_top": {"neighbours": {"Si": {"count": 2, "shortest_Å": 2.29, "mean_Å": 2.51}, "Ta": {"count": 5, "shortest_Å": 2.54, "mean_Å": 2.7}, "W": {"count": 1, "shortest_Å": 2.56, "mean_Å": 2.56}}, "volume_Å³": 9.4, "moment_μB": 0.0, "atoms_near": "Si -0.53 2.22 -0.12; Ta -0.16 -1.85 1.73; W 2.29 -1.15 0.00; Ta 0.91 0.99 -2.20; Ta -0.26 -2.45 -1.10; Si 1.41 0.22 2.32; Ta -2.72 0.12 0.28; Ta -0.91 1.44 2.42; Ta 3.06 1.42 -0.44; W -1.86 0.25 -2.95"}, "moving_most_across_the_top": "Si, 2.3 Å from the guest", "at_the_end": {"neighbours": {"Si": {"count": 2, "shortest_Å": 2.49, "mean_Å": 2.54}, "Ta": {"count": 6, "shortest_Å": 2.62, "mean_Å": 2.75}, "W": {"count": 2, "shortest_Å": 2.86, "mean_Å": 3.03}}, "charge_e": 1.01, "volume_Å³": 9.4, "moment_μB": 0.0}, "jump_Å": 2.05, "neighbours_left_behind": 4, "other_atoms_that_moved_over_1_Å": ["Si 2.3", "Si 1.3", "Ta 1.3"], "band": [[0.0, 0.0], [0.3, 0.51], [0.5], [0.6, 0.89], [1.1, 0.89], [1.8, 0.82], [1.9, 0.53], [2.0, 0.33], [2.0, 0.17]], "other_bands'_tops_eV": ["1.09", "1.09", "1.10 (unfinished)", "1.14 (unfinished)", "1.69 (unfinished)", "1.90 (unfinished)"], "moved_with_spin": false, "rise_in_the_cell's_pressure_from_start_to_top_GPa": 0.07}}, {"cell": 3, "doubts": ["Some of these results are doubtful; see the notes after them."], "solution_energy_eV": {"r²SCAN": 0.88, "PBEsol": 0.78, "RPBE": 0.93}, "barrier_eV": {"r²SCAN": 0.75, "PBEsol": 0.79, "RPBE": 0.69}, "top_over_the_element_eV": {"r²SCAN": 1.63, "PBEsol": 1.56, "RPBE": 1.62}, "end_over_start_eV": {"r²SCAN": 0.48, "PBEsol": 0.57, "RPBE": 0.48}, "log10_of_the_hop's_rate_per_s": {"100 °C": {"r²SCAN": 2.8, "PBEsol": 2.3, "RPBE": 3.6, "spread": 1.3}, "400 °C": {"r²SCAN": 7.6, "PBEsol": 7.3, "RPBE": 8.0, "spread": 0.7}}, "host_settled_by_eV": {"r²SCAN": 0.33}, "in_r²SCAN": {"start's_distance_from_the_void_Å": 0.8, "at_the_start": {"neighbours": {"Si": {"count": 3, "shortest_Å": 2.44, "mean_Å": 2.53}, "Ta": {"count": 3, "shortest_Å": 2.56, "mean_Å": 2.65}, "W": {"count": 3, "shortest_Å": 2.67, "mean_Å": 2.74}}, "charge_e": null, "moment_μB": 0.0, "atoms_near": "Si 0.69 -1.23 -1.99; Si 0.78 -0.66 2.34; Ta -0.42 1.25 -2.19; Ta -1.67 -0.87 1.73; Si 1.05 1.75 1.60; W -1.39 2.12 0.82; W 2.30 0.91 -1.05; Ta 1.48 -2.36 0.48; W -2.01 -1.09 -1.71; Ta 0.69 3.48 -0.55"}, "host_atoms_displaced_over_1_Å_at_the_start": {"Si": 1}, "rise_in_the_cell's_pressure_on_insertion_GPa": 1.37, "estimated_change_at_a_relaxed_volume_eV": {"solution_energy": -0.06, "barrier": -0.04}, "at_the_top": {"neighbours": {"Si": {"count": 1, "shortest_Å": 2.36, "mean_Å": 2.36}, "Ta": {"count": 5, "shortest_Å": 2.51, "mean_Å": 2.85}, "W": {"count": 3, "shortest_Å": 2.54, "mean_Å": 2.86}}, "charge_e": 1.04, "volume_Å³": 9.4, "moment_μB": 0.0, "atoms_near": "Si 1.12 0.70 -1.96; Ta 2.22 -0.83 0.83; W -1.89 0.69 -1.55; Ta -1.38 1.21 1.79; Ta -1.48 -2.14 0.03; W 1.39 -1.97 -1.55; Si 1.21 1.19 2.38; Si 0.68 2.93 0.81; W -0.87 -1.36 -2.74; Ta 0.23 -1.48 2.86; Ta -0.29 2.89 -1.65; Si -3.36 -0.06 0.23"}, "moving_most_across_the_top": "the guest", "at_the_end": {"neighbours": {"Si": {"count": 1, "shortest_Å": 2.52, "mean_Å": 2.52}, "Ta": {"count": 5, "shortest_Å": 2.5, "mean_Å": 2.74}, "W": {"count": 3, "shortest_Å": 2.63, "mean_Å": 2.78}}, "charge_e": 0.9, "volume_Å³": 10.0, "moment_μB": 0.0}, "jump_Å": 2.47, "neighbours_left_behind": 5, "other_atoms_that_moved_over_1_Å": ["Si 1.3", "Ta 1.2"], "band": [[0.0, 0.0], [0.2, 0.2], [0.6, 0.47], [1.0, 0.39], [1.3, 0.6], [1.8], [2.2, 0.7], [2.5, 0.55]], "other_bands'_tops_eV": ["0.91", "0.91", "2.31", "1.33 (unfinished)", "1.35 (unfinished)"], "moved_with_spin": false, "rise_in_the_cell's_pressure_from_start_to_top_GPa": 0.53}, "notes_on_the_results": {"doubts": ["The host settled by 0.3 eV around this guest, so its cell is no longer quite the one that other guests met."]}}], "run_times": ["a search for paths on the learned potential PET-MAD-S 1.6 (101 atoms): 2,823 s on 16 vCPUs (AMD EPYC).", "r²SCAN relaxations and elastic bands in our DFT code, for a guest in a void, 6 runs (101 atoms): 667 to 3,937 s each on 16 vCPUs (AMD EPYC).", "searches for saddles and their ends with a learned potential, and not DFT, 9 runs (101 atoms): 27 to 123 s each on one shared H100.", "r²SCAN relaxations and elastic bands in our DFT code, for a guest in a void, 12 runs (101 atoms): 45 to 97 s each on one H200.", "a search for paths on the learned potential PET-MAD-S 1.6, 3 runs (101 atoms): 1,676 to 1,838 s each on 4 vCPUs (AMD EPYC).", "searches for lower electronic states, and single points in r²SCAN, PBEsol and RPBE, in our DFT code, 9 runs (100 to 101 atoms): 38 to 130 s each on one H200.", "r²SCAN relaxation of an element's crystal in our DFT code (1 atoms): 6 s on 8 vCPUs (AMD EPYC).", "PBEsol relaxation of an element's crystal in our DFT code (1 atoms): 5 s on 8 vCPUs (AMD EPYC).", "RPBE relaxation of an element's crystal in our DFT code (1 atoms): 6 s on 8 vCPUs (AMD EPYC).", "searches for lower electronic states, and single points in r²SCAN, PBEsol and RPBE, in our DFT code (100 atoms): 45 s on one H100."]}